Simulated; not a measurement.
{"formula": "Ca2Zn2As3", "space_group": "C2/m", "property": "electric field gradients and quadrupole couplings", "method": {"name": "r²SCAN", "program": "dft", "known_error": "In our tests on 74 crystals, 83 quadrupole couplings of various elements lay typically 10% from the measured ones, and within 25% four times in five, though small ones can be far off."}, "notes": ["The gradients are for atoms at rest. Vzz is the tensor's principal value of largest size. A coupling is the size of eQVzz/h, for the isotope's tabulated quadrupole moment Q (Stone, IAEA, INDC(NDS)-0833, 2021). A site's number counts its element's sites in the structure's order."], "caution": "Some of these results are doubtful; see the notes after them.", "values": {"sites": {"Ca1": {"Vzz_1e21_V_per_m2": 0.9, "asymmetry": 0.44, "isotope": "43Ca", "quadrupole_coupling_size_MHz": 0.892, "highest_NQR_line_MHz": 0.187}, "Ca2": {"Vzz_1e21_V_per_m2": 0.72, "asymmetry": 0.74, "isotope": "43Ca", "quadrupole_coupling_size_MHz": 0.71, "highest_NQR_line_MHz": 0.143}, "Zn1": {"Vzz_1e21_V_per_m2": 3.06, "asymmetry": 0.31, "isotope": "67Zn", "quadrupole_coupling_size_MHz": 9.01, "highest_NQR_line_MHz": 2.66}, "Zn2": {"Vzz_1e21_V_per_m2": 1.22, "asymmetry": 0.91, "isotope": "67Zn", "quadrupole_coupling_size_MHz": 3.59, "highest_NQR_line_MHz": 0.963}, "As1": {"Vzz_1e21_V_per_m2": -2.92, "asymmetry": 0.81, "Vzz_axis": "towards a neighbouring Zn", "isotope": "75As", "quadrupole_coupling_size_MHz": 22.0, "highest_NQR_line_MHz": 12.1}, "As2": {"Vzz_1e21_V_per_m2": -6.89, "asymmetry": 0.33, "Vzz_axis": "at 65° to its shortest bond (to Zn)", "isotope": "75As", "quadrupole_coupling_size_MHz": 51.8, "highest_NQR_line_MHz": 26.4}, "As3": {"Vzz_1e21_V_per_m2": 28.1, "asymmetry": 0.52, "Vzz_axis": "towards a neighbouring As", "isotope": "75As", "quadrupole_coupling_size_MHz": 212, "highest_NQR_line_MHz": 110}}}, "structure": {"cell": {"a": 15.58, "b": 4.171, "c": 11.551, "beta": 125.96}, "sites": [["Ca", "4i", 0.1076, 0, 0.4535], ["Ca", "4i", 0.234, 0, 0.8345], ["Zn", "4i", 0.0888, 0, 0.1552], ["Zn", "4i", 0.4579, 0, 0.1871], ["As", "4i", 0.1176, 0, 0.9643], ["As", "4i", 0.3443, 0, 0.6934], ["As", "4i", 0.4187, 0, 0.3747]], "relaxed_in": "r²SCAN", "starting_structure": "a calculated one, made by putting other elements into a structure from the Materials Project or the Crystallography Open Database and relaxing it with the learned potential PET-OMat"}, "ground_state": {"method": "r²SCAN", "program": "dft", "energy_above_hull_meV_per_atom": 8, "magnetic_order": "none"}, "notes_on_the_results": {"notes": ["By Löwdin's projections, As1's p orbital along the axis of Vzz holds 1.55 electrons, and the two across it 1.50 each on average; As2's p orbital along the axis of Vzz holds 1.53 electrons, and the two across it 1.47 each on average; As3's p orbital along the axis of Vzz holds 1.01 electrons, and the two across it 1.51 each on average. These counts move charge from anions to cations, so they compare only between sites with like neighbours, and to about 0.03 electron. In our tests such counts followed large changes of a gradient, but not always those of about 10%.", "Where the asymmetry is near 1, Vzz's sign and axis say little.", "The remaining notes are on the crystal's structure and ground state.", "In r²SCAN, a gap as narrow as this crystal's is often half the real one, or less."]}, "run_times": {"this_property": ["r²SCAN single point with electric field gradients (14 atoms, 135 k-points): 9 s on 16 vCPUs (AMD EPYC).", "r²SCAN single point (14 atoms, 135 k-points): 14 s on 16 vCPUs (AMD EPYC).", "Together these used 6.1 vCPU-minutes."]}}